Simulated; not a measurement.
{"subject": "Segregation of H to the coincidence interface of Cu(111) with Al-terminated α-Al2O3(0001)", "series": ["Guests at the coincidence interface of Cu(111) with Al-terminated α-Al2O3(0001), in which the guest changes", "H at the interfaces of Cu (fcc), in which the other material or the faces that meet changes"], "method": "Plane-wave PAW r²SCAN, at a cutoff of 540 eV, with no spin–orbit coupling, zero-point energy or entropy. The periodic cell has 175 sites and one guest for every 0.72 nm² of the interface, 9.1 Å from its images. Its size is fixed, and its second interface, whose atoms are held, is 15.0 Å away across the Cu. The learned potential PET-MAD proposed forms at the interface from 76 starts. r²SCAN relaxed 9 of those forms, mostly the likeliest to be lowest. The perfect crystal, in a cell of 108 sites, was searched likewise. The starts had the guest both on sites and in holes, and an atom that it replaces goes to the perfect crystal. A guest beside a vacancy wasn't tried, and a large one may lie lower there. Nor was it tried on the sites of the Al2O3 or inside that, where it may lie lower. Relaxations ran to 0.015 eV/Å, looser than the program's default, on 6 k-points with a Gaussian smearing of 0.25 eV. Each energy is a single point on 33 k-points, at a smearing of 0.15 eV, with a search for lower electronic states, extrapolated to no smearing. In those the program solves a few k-points and interpolates to the rest, which isn't its default, and the search's trials take a coarser mesh. The other cells' meshes are about as dense. The other methods are such single points on r²SCAN's lowest structures, scaled to their own volume of Cu: PBEsol (510 eV, lengths × 0.9964) and RPBE (510 eV, lengths × 1.0269). Neighbours are an element's atoms up to 1.25 times as far as its nearest. A segregation energy is a form's energy less that of the guest's lowest form in the perfect crystal, so a negative one means that the interface binds it. Whether the guest would dissolve or precipitate isn't tested.", "known_errors": "In our tests on 6 cases at interfaces, twice the area moved the lowest segregation energy by 0.04 eV on average (8% of the mean size, and at most 0.11 eV), and the change in the work of separation by 0.07 eV on average (8% of the mean size, and at most 0.18 eV). Harder searches on other potentials found a form over 0.05 eV lower, in the bulk or at the interface, in none of 20 random cases, and on the faces in 4 of 20. None of those tests had a compound wire or SiO2. ", "lab_check": "Too few measurements could be compared to pass or fail our segregation energies at interfaces. Against the only one, a loosely measured enthalpy at Al's interface with Al₂O₃, r²SCAN bound the guest too weakly, by 57% of the measured size.", "clean_interface": {"method": "r²SCAN", "surface_cells_of_wire_and_partner": [13, 4], "angle_between_their_shortest_lattice_vectors_deg": 13.9, "wire_strain_percent": 0, "partner_principal_strains_percent": [-4.2, -4.2], "wire_thickness_A": 15.0, "partner_thickness_A": 10.1, "wire_atoms_in_a_full_layer": 13, "wire_atoms_added_at_the_interface": 4, "wires_outer_layers": [{"atoms": 4, "spacing_from_the_partners_first_layer_A": 0.79}, {"atoms": 13, "spacing_from_the_partners_first_layer_A": 2.64}], "pairs_across_the_interface": {"Cu-Al": {"shortest_A": 2.63, "within_3.04_A": {"pairs_per_nm2": 30.6, "mean_A": 2.77}}, "Cu-O": {"shortest_A": 2.0, "within_2.38_A": {"pairs_per_nm2": 16.7, "mean_A": 2.08}}}, "work_of_separation_J_m2": 1.68, "parted_face": "The faces keep the interface's own arrangement or number of atoms, so they aren't both perfect.", "work_of_adhesion_against_a_perfect_face_J_m2": 1.05, "work_of_parting_one_layer_within_the_wire_J_m2": 2.94, "found_by": "learned potentials' searches over translations and the number of the wire's atoms, with the lowest forms relaxed in r²SCAN. The orientation and termination were chosen, and the interface was kept sharp.", "works_between_the_materials": "They're of this form in a slab with the oxide's far face bare, since a second interface raises them."}, "in_the_perfect_crystal": [{"form": "interstitial", "r²SCAN": {"nearest_site_of_the_clean_cell_A": 1.79, "guest_to_neighbours_A": {"Cu": [1.83, 1.83, 1.83, 1.83, 1.83, 1.83]}, "guest_Voronoi_volume_A3": 6.1, "largest_move_of_the_host_A": 0.05, "guest_Bader_charge_e": -0.28}}, {"form": "interstitial", "r²SCAN": {"nearest_site_of_the_clean_cell_A": 1.55, "guest_to_neighbours_A": {"Cu": [1.64, 1.64, 1.64, 1.64]}, "guest_Voronoi_volume_A3": 7.0, "largest_move_of_the_host_A": 0.09, "guest_Bader_charge_e": -0.3, "above_the_lowest_eV": 0.21}}], "at_the_interface": [{"form": "in place of Cu, 1.0 Å from the plane, towards the Al2O3", "such_places_per_nm2": 4.17, "r²SCAN": {"site_without_the_guest": {"neighbours": "3 O at a mean 2.09 Å, 3 Cu at a mean 2.42 Å and 4 Al at a mean 2.76 Å", "Voronoi_volume_A3": 11.8}, "guest_off_that_site_A": 0.98, "guest_to_neighbours_A": {"O": [0.97]}, "guest_Voronoi_volume_A3": 9.5, "largest_move_of_the_host_A": 0.38, "guest_Bader_charge_e": 0.61}}, {"form": "interstitial, 0.6 Å from the plane", "such_places_per_nm2": 4.17, "r²SCAN": {"nearest_site_of_the_clean_cell_A": 1.62, "guest_to_neighbours_A": {"Cu": [1.67, 1.81, 1.82], "Al": [1.89]}, "guest_Voronoi_volume_A3": 9.2, "largest_move_of_the_host_A": 0.1, "guest_Bader_charge_e": -0.54, "segregation_energy_eV": -0.38}}, {"form": "interstitial, 0.6 Å from the plane", "such_places_per_nm2": 4.17, "r²SCAN": {"nearest_site_of_the_clean_cell_A": 1.66, "guest_to_neighbours_A": {"Cu": [1.67, 1.74, 1.93], "Al": [2.04]}, "guest_Voronoi_volume_A3": 8.8, "largest_move_of_the_host_A": 0.12, "guest_Bader_charge_e": -0.45, "segregation_energy_eV": -0.32}}, {"form": "interstitial, 0.7 Å from the plane", "such_places_per_nm2": 4.17, "r²SCAN": {"nearest_site_of_the_clean_cell_A": 1.61, "guest_to_neighbours_A": {"Cu": [1.67, 1.7, 1.7]}, "guest_Voronoi_volume_A3": 9.3, "largest_move_of_the_host_A": 0.1, "guest_Bader_charge_e": -0.26, "segregation_energy_eV": -0.28}}, {"form": "interstitial, 0.8 Å from the plane", "such_places_per_nm2": 4.17, "r²SCAN": {"nearest_site_of_the_clean_cell_A": 1.63, "guest_to_neighbours_A": {"Cu": [1.68, 1.68, 1.7]}, "guest_Voronoi_volume_A3": 9.6, "largest_move_of_the_host_A": 0.1, "guest_Bader_charge_e": -0.27, "segregation_energy_eV": -0.28}}, {"form": "interstitial, 0.7 Å from the plane", "such_places_per_nm2": 4.17, "r²SCAN": {"nearest_site_of_the_clean_cell_A": 1.61, "guest_to_neighbours_A": {"Cu": [1.66, 1.7, 1.75, 1.77]}, "guest_Voronoi_volume_A3": 8.6, "largest_move_of_the_host_A": 0.14, "guest_Bader_charge_e": -0.27, "segregation_energy_eV": -0.27}}, {"form": "in place of Cu, 0.6 Å from the plane (the tightest site)", "such_places_per_nm2": 1.39, "r²SCAN": {"site_without_the_guest": {"neighbours": "3 O at a mean 2.07 Å, 3 Cu at a mean 2.39 Å and 4 Al at a mean 2.75 Å", "Voronoi_volume_A3": 11.4}, "guest_off_that_site_A": 0.92, "guest_to_neighbours_A": {"Cu": [1.69, 1.69, 1.69]}, "guest_Voronoi_volume_A3": 10.0, "largest_move_of_the_host_A": 0.12, "guest_Bader_charge_e": -0.26, "segregation_energy_eV": -0.15}}, {"form": "off its site, 2.5 Å from the plane, with one Cu site (the roomiest) left empty 1.6 Å away", "such_places_per_nm2": 1.39, "r²SCAN": {"site_without_the_guest": {"neighbours": "9 Cu at a mean 2.55 Å", "Voronoi_volume_A3": 14.7}, "guest_off_that_site_A": 1.63, "guest_to_neighbours_A": {"Cu": [1.74, 1.78, 1.84, 1.85, 2.01]}, "guest_Voronoi_volume_A3": 9.9, "largest_move_of_the_host_A": 0.06, "guest_Bader_charge_e": -0.26, "segregation_energy_eV": 0.56}}], "cohesion": {"method": "The cell is parted between its two materials by 13 Å of vacuum, with a dipole correction, and relaxed. The change in the work of separation is the guest's energy on the faces less that in its lowest form at the interface (Rice and Wang's measure), so a positive one strengthens it and a negative one embrittles it. This is ideal brittle parting, with no plasticity, and it matters only as far as the guest gathers there. r²SCAN relaxed 4 of the potential's forms on the faces. Some places that would also draw an added Cu atom out of the perfect crystal aren't counted for an added guest. The two materials stay joined at the cell's second interface.", "lab_check": "This sort missed its lab check, of the sign of a guest's effect on adhesion. With the guest in the lowest form that counted on either face, r²SCAN (in some cases r²SCAN+rVV10) had the right sign in 12 of 13 cases where it lowers a measured adhesion, and in 6 of 11 where it raises one (3 of 11 before we found values on oxides' faces unsound, and stopped counting them). With the guest kept on the wire's face those were 9 of 13 and 9 of 11. Most of the measurements are loose, and a bare face can be far more reactive than a real one.", "doubts": ["Some of these results are doubtful; see the notes after them."], "with_the_guest_on_the_face_of_the_wire": {"form": "1.0 Å beyond the outermost plane of the face of Cu, which is only of adatoms, with one Cu site left empty 2.7 Å away", "r²SCAN": {"site_without_the_guest": {"neighbours": "4 Cu at a mean 2.40 Å"}, "guest_off_that_site_A": 2.67, "guest_to_neighbours_A": {"Cu": [1.75, 1.75, 1.75]}, "largest_move_of_the_host_A": 1.4, "guest_Bader_charge_e": -0.35, "change_in_work_function_eV": 0.31}}, "with_the_guest_on_the_face_of_the_other_material": "No value is given. In this cell a guest there can trade electrons with the wire, through the second interface, which it couldn't once they were parted. ", "notes_on_the_results": {"doubts": ["A form that counts on the faces moves three or more of the host's atoms by over 0.6 Å in this narrow cell, so its energy may depend on the coverage. ", "So its faces are metastable, and the value of a guest that disturbs them is unsure by up to about 0.6 eV."]}}, "structure": {"about": "The lowest form at the interface, relaxed in r²SCAN, in Å, from the guest outwards. The interface is normal to z.", "cell": [[8.849, 2.19, 0.0], [-6.321, 6.569, 0.0], [0.0, 0.0, 25.072]], "atoms": "H 0.00 0.00 0.00; O 0.59 0.46 0.62; O -1.27 -1.22 0.78; Al -0.91 0.14 2.06; O -1.79 1.20 0.79; Al 1.05 2.06 -0.07; Al -0.26 -2.43 0.06; Al 1.69 -0.61 1.71; O 1.31 -2.09 0.75; Cu 1.22 0.44 -2.49; Cu -1.32 0.39 -2.50; Cu -0.02 -1.79 -2.49; O 0.29 -0.92 2.94; O 3.13 -0.13 0.73; O -0.01 3.13 0.79; Al -3.30 0.86 0.07; O -0.50 1.66 2.96; Al -1.49 2.69 1.72; O 2.56 2.29 0.77; Cu -0.02 2.62 -2.46; Al -2.74 -1.69 1.71; O 2.05 0.77 2.92; O -2.38 -0.34 2.98; Cu 3.60 1.43 -0.72; Cu 2.31 -3.17 -0.71; O -3.86 -0.63 0.78; Cu -2.57 -1.82 -2.46; Cu 2.49 -1.77 -2.61; O -0.73 -3.95 0.73; O 2.65 -1.62 2.96; Al 3.58 1.23 2.04; Cu 2.44 2.58 -2.53; Al 4.18 -1.31 0.05; O -1.77 -2.72 2.97; Al 2.31 -3.16 2.05; Cu -2.60 2.54 -2.51; Al 1.04 1.96 3.87; Al -0.22 -2.42 3.87; Cu -3.85 0.37 -2.47; Cu 3.77 0.32 -2.71; Al 1.68 -0.60 4.32; Cu -0.09 1.15 -4.56; O 3.71 -2.82 0.78; O 0.80 -3.61 2.95; O -2.86 2.35 2.98; O 1.57 3.45 2.96; Cu 1.19 -1.03 -4.61; Cu -1.34 -1.06 -4.57; O -4.42 2.03 0.76; Cu -1.26 -3.92 -2.72; Al -3.39 0.87 3.89; O 0.64 0.59 5.17; Al -1.49 2.69 4.33; Cu 2.44 1.13 -4.65; Cu -2.61 1.13 -4.59; Al -2.75 -1.69 4.33; O -1.19 -1.39 5.18; O 4.72 0.15 2.96; O -1.99 1.19 5.18; Cu -0.05 -3.23 -4.69; O 1.16 -2.10 5.18; O -4.93 0.58 2.96; Cu -1.34 3.32 -4.59; Cu 1.19 3.33 -4.65; Cu 4.97 -1.81 -2.52; O 5.73 -0.99 0.77; Al 4.21 -1.33 3.88; O 0.07 2.99 5.18; Cu 3.71 -1.07 -4.69; O 3.23 -0.29 5.17; Cu -3.85 -1.04 -4.64; O 2.43 2.28 5.17; Cu 2.47 -3.25 -4.65; Al -0.85 0.13 6.22; Cu -5.13 2.58 -2.63; Al -5.91 1.60 1.70; O -0.63 -3.78 5.18; O -3.79 -0.50 5.19; O 5.23 -2.52 2.97; Cu -0.11 -0.30 -6.65; Al 1.05 1.95 6.44; Al -0.21 -2.43 6.46; Cu 6.56 -2.10 -0.72; O 3.80 -2.69 5.19; Cu -5.15 1.12 -4.62; Cu 1.15 1.88 -6.68; O -4.36 1.90 5.19; Cu -1.37 1.88 -6.67; Cu 2.42 -0.30 -6.72; Cu -2.63 -0.30 -6.68; Cu 1.17 -2.48 -6.71; Cu -1.37 -2.48 -6.69; Al 3.58 1.23 6.22; Al 6.73 -2.06 2.05; Al -3.37 0.87 6.46; Al 2.31 -3.15 6.23; O 0.11 -0.97 7.41; Al -5.91 1.59 4.32; O -0.39 1.50 7.37; O 5.59 -1.00 5.19; O -2.25 -0.16 7.39; O 2.16 0.93 7.37; Al 4.20 -1.33 6.46; Cu 6.21 -1.03 -4.64; Cu -3.90 1.88 -6.68; Cu 3.70 -2.50 -6.71; O 2.76 -1.78 7.39; O -1.65 -2.88 7.39; Al 1.68 -0.59 7.94; O 0.90 -3.46 7.39; O 1.38 3.43 7.37; O -3.03 2.34 7.39; Cu 4.95 -0.30 -6.72; Cu -5.16 -0.31 -6.70; Al -1.46 2.68 7.94; Al -2.74 -1.70 7.94; O 4.53 0.15 7.39; O -4.80 0.41 7.41; Cu 1.13 0.44 -8.75; Cu -1.39 0.44 -8.75; Cu -0.13 -1.74 -8.76; Cu -0.13 2.63 -8.75; Cu 2.40 -1.75 -8.78; Cu -2.65 -1.74 -8.76; Al 6.73 -2.06 6.22; O 5.32 -2.34 7.41; Cu 2.39 2.63 -8.76; Cu 6.21 -2.49 -6.69; Cu -6.42 1.88 -6.73; Cu 3.66 0.44 -8.78; Cu -2.65 2.63 -8.76; Cu -3.92 0.44 -8.77; Cu -1.40 -3.93 -8.77; Al -5.91 1.58 7.94; Cu -1.52 0.49 10.00; Cu -0.20 -1.64 10.00; Cu 4.93 -1.75 -8.78; Cu 1.10 0.50 10.21; Cu -5.18 2.63 -8.77; Cu -0.23 2.64 10.21; Cu 2.34 -1.69 10.15; Cu 3.61 0.46 10.00; Cu -4.06 0.48 10.00; Cu 2.29 2.72 10.21; Cu -1.46 -3.85 10.00; Cu -2.74 -1.70 10.33; Cu -2.75 2.66 10.15; Cu -0.16 1.18 -10.82; Cu 1.11 -0.99 -10.85; Cu -1.42 -1.00 -10.83; Cu 2.38 1.18 -10.83; Cu -2.69 1.20 -10.82; Cu 4.88 -1.73 10.00; Cu -0.14 -3.19 -10.82; Cu 1.11 3.39 -10.82; Cu -1.41 3.37 -10.85; Cu 3.63 -1.01 -10.83; Cu 2.38 -3.19 -10.85; Cu -3.94 -1.01 -10.84; Cu -5.28 2.70 10.15; Cu -5.22 1.18 -10.85; Cu -0.21 -0.26 12.15; Cu 2.37 -0.25 12.18; Cu -1.45 1.91 12.19; Cu 1.08 1.94 12.23; Cu 1.09 -2.43 12.17; Cu -2.72 -0.21 12.19; Cu -1.40 -2.45 12.18; Cu 6.17 -0.99 -10.84; Cu 3.63 1.91 12.14; Cu 3.63 -2.45 12.16; Cu -3.99 1.93 12.16; Cu 4.85 -0.29 12.19; Cu 6.15 -2.42 12.15; Cu -6.52 1.95 12.19"}, "run_times": ["relaxations with the learned potential PET-MAD, which propose the guest's sites, 4 runs (108 to 175 atoms): 102 to 969 s each on 16 vCPUs (AMD EPYC).", "r²SCAN relaxation, 5 runs (108 to 175 atoms): 98 to 287 s each on 8 vCPUs (AMD EPYC).", "r²SCAN single point, with a search for lower electronic states, in the DFT code, 2 runs (108 to 175 atoms): 44 to 92 s each on one H200.", "r²SCAN single point, with a search for lower electronic states, in the DFT code, 11 runs (109 to 176 atoms): 418 to 2,333 s each on 16 vCPUs (AMD EPYC, Intel Xeon).", "PBEsol stresses of the perfect crystal, for its lattice, in the DFT code (1 atoms): 4 s on 16 vCPUs (AMD EPYC).", "PBEsol single point, with a search for lower electronic states, in the DFT code, 2 runs (109 to 175 atoms): 234 to 760 s each on 16 vCPUs (AMD EPYC).", "PBEsol single point, with a search for lower electronic states, in the DFT code, 3 runs (108 to 175 atoms): 24 to 65 s each on one H200.", "RPBE stresses of the perfect crystal, for its lattice, in the DFT code (1 atoms): 5 s on 16 vCPUs (AMD EPYC).", "RPBE single point, with a search for lower electronic states, in the DFT code, 2 runs (109 to 175 atoms): 274 to 509 s each on 16 vCPUs (AMD EPYC).", "RPBE single point, with a search for lower electronic states, in the DFT code, 2 runs (108 to 175 atoms): 30 to 33 s each on one H200.", "r²SCAN relaxation, 15 runs (175 to 176 atoms): 149 to 1,052 s each on 16 vCPUs (AMD EPYC, AMD EPYC 9755, Intel Xeon, Intel Xeon 6975P-C).", "r²SCAN relaxation (175 atoms): 19 s on one H200.", "r²SCAN single point, with a search for lower electronic states, in the DFT code, in which at least one calculation stopped for want of memory, 2 runs: 296 to 327 s each on 16 vCPUs (AMD EPYC 9755).", "r²SCAN single point, with a search for lower electronic states, in the DFT code, 2 runs (175 atoms): 907 to 1,297 s each on 32 vCPUs (AMD EPYC).", "PBEsol single point, with a search for lower electronic states, in the DFT code, 2 runs (175 atoms): 52 to 53 s each on one H100.", "RPBE single point, with a search for lower electronic states, in the DFT code, 3 runs (175 atoms): 54 to 58 s each on one H100."]}